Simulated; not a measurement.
{"material": "amorphous W₆₇B₃₃", "nominal_atomic_percent": {"B": 33.0, "W": 67.0}, "how_its_cells_were_made": "The learned potential PET-MAD-S 1.6 cooled 6 melts of about 100 atoms (starting temperature 4500 K) at 120 K/ps, with its pressure corrected to DFT's, to 45% of their starting temperature, and then to 300 K in a few ps. VASP, in r²SCAN at one k-point, without spin, then relaxed each glass's atoms and volume at 0 K. So fast a quench leaves more disorder than a real glass has, and the composition may really crystallise or unmix.", "cell": "Number 1 of 6. One cell's values scatter about the glass's.", "atoms_in_the_cell": {"B": 32, "W": 65}, "structure": {"method": "A learned potential's quench, relaxed in r²SCAN by VASP.", "cubic_cell_side_angstrom": 10.766, "positions_angstrom": {"B": [[1.1, 0.63, 9.28], [1.23, 5.97, 10.51], [8.34, 3.4, 3.49], [1.33, 3.29, 9.29], [5.89, 0.45, 2.79], [10.66, 3.97, 2.45], [9.78, 0.78, 3.5], [6.53, 8.85, 9.92], [1.11, 2.8, 2.44], [7.39, 10.05, 8.89], [10.46, 3.95, 6.68], [9.73, 4.61, 1.16], [4.41, 1.02, 8.2], [6.95, 3.7, 7.23], [4.33, 4.21, 5.78], [6.24, 7.14, 4.45], [8.86, 10.0, 4.14], [3.07, 9.32, 6.97], [9.73, 0.25, 0.49], [1.73, 1.65, 5.44], [2.48, 3.63, 8.06], [5.44, 0.85, 4.47], [6.4, 7.94, 6.18], [6.18, 0.87, 1.03], [2.38, 6.14, 5.2], [5.19, 3.84, 2.99], [5.25, 7.2, 7.61], [6.2, 0.17, 5.9], [7.51, 3.27, 8.9], [10.25, 7.9, 4.0], [10.36, 8.57, 5.79], [8.68, 5.98, 1.5]], "W": [[0.89, 9.91, 7.63], [2.1, 7.67, 3.47], [8.07, 0.04, 2.11], [7.87, 1.34, 10.29], [4.23, 5.47, 4.04], [2.8, 6.3, 1.28], [7.77, 4.25, 0.21], [4.98, 7.46, 2.56], [8.42, 7.23, 5.48], [3.0, 10.15, 9.11], [1.22, 1.08, 0.72], [5.48, 2.75, 10.3], [3.03, 2.02, 9.69], [0.8, 5.19, 8.33], [10.37, 0.33, 5.61], [4.66, 7.55, 9.93], [6.03, 5.24, 8.95], [1.02, 4.0, 0.52], [3.83, 0.46, 6.04], [8.68, 5.15, 7.95], [8.64, 9.05, 10.75], [6.12, 5.65, 6.2], [8.2, 9.78, 6.58], [10.04, 7.76, 7.95], [5.25, 5.09, 1.05], [1.55, 0.8, 3.29], [4.02, 10.0, 3.53], [2.03, 7.56, 9.43], [5.33, 9.48, 7.58], [5.96, 9.38, 1.33], [3.89, 0.78, 1.38], [1.65, 4.85, 3.37], [5.35, 10.74, 9.95], [1.68, 7.57, 6.74], [4.19, 7.92, 5.49], [10.61, 9.71, 2.42], [2.84, 9.07, 1.11], [6.09, 3.17, 4.97], [6.59, 9.43, 4.3], [7.84, 1.31, 4.63], [3.28, 4.79, 9.85], [9.77, 6.28, 10.18], [1.74, 9.63, 5.06], [9.61, 2.25, 1.67], [2.09, 3.93, 5.88], [9.74, 5.66, 3.42], [9.57, 0.19, 8.72], [3.55, 5.78, 7.34], [0.46, 9.47, 10.38], [8.26, 8.0, 2.7], [6.56, 1.32, 7.72], [0.04, 5.93, 5.7], [0.15, 7.21, 1.54], [3.36, 3.35, 1.69], [6.76, 2.64, 2.13], [7.03, 5.34, 3.18], [0.78, 2.08, 7.48], [9.84, 3.16, 9.59], [8.89, 2.29, 7.08], [4.65, 3.21, 7.64], [10.57, 2.83, 4.46], [7.37, 7.6, 8.29], [8.48, 4.32, 5.48], [7.0, 6.94, 0.43], [3.64, 2.47, 4.22]]}}, "density": {"method": "The volume that VASP's r²SCAN gave after the learned potential's quench.", "known_error": "Against 31 measured amorphous metals it was 3% high on average, and its root-mean-square error in a change was 9%.", "g_per_cm3": 16.4}, "resistivity": {"method": "Calculated by the Kubo–Greenwood formula, in r²SCAN without spin, by our plane-wave PAW DFT code, at 500 eV on a shifted 3×3×3 mesh. The formula's delta function is broadened to a half-width of 0.1 eV at 1/e of its height. The conductivity is averaged over the axes. The structure is VASP's relaxed one, with no thermal motion, so the temperature enters only by the Fermi function. Spin–orbit coupling, localisation beyond the cell, and a real sample's impurities, voids and surfaces are left out.", "known_error": "It narrowly missed our bar on 93 measured amorphous metals with under 40% of Mn, Fe and Co. It was about 10% low on average, and the root-mean-square error of the logarithm was 26% (32% among films), against 53% for one constant. By a split made afterwards, the 71 that are based on transition metals give 21% against 28%, with 83% of clearly different pairs in the right order, where our bar is 85%. All ten that measure over 300 µΩ cm came out at 0.4 to 0.7 of that. Only one of the 93 held nitrogen, and none was a boride or phosphide of an early transition metal.", "cautions": ["Some of these results are doubtful; see the notes after them."], "at_300_k_microohm_cm": 177.0, "at_other_broadenings_microohm_cm": {"0.05 eV": 183.0, "0.2 eV": 170.0, "0.4 eV": 158.0}, "notes_on_the_results": {"cautions": ["In this cell, the program found no broadening at which the conductivity is level at 300 K.", "Among the checked alloys that were calculated at 100 to 200 µΩ cm, one constant did as well as this method (22%), so a small difference from another such alloy may not be real."]}}, "density_of_states": {"method": "Our sums over the same levels, in r²SCAN without spin, by our plane-wave PAW DFT code, each broadened by exp(−x²/s²) with s = 0.15 eV, and counting both spins.", "known_error": "It wasn't checked against measurements. A measured Sommerfeld coefficient is larger than the bare one, by the electrons' coupling to vibrations and spins.", "at_the_fermi_level_per_ev_and_atom": 0.42}, "run_times": ["r²SCAN ground state and Kubo–Greenwood sums in our DFT code (97 atoms): 130 s on 16 vCPUs (AMD EPYC)."]}